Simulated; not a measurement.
{"formula": "La3FeInS7", "space_group": "P6_3", "property": "orbital make-up of the electronic states", "method": {"name": "r²SCAN, with Löwdin's projections of the states", "program": "our DFT code", "known_error": "In our tests on 61 crystals, our DFT code and VASP agreed within 0.05 eV on a centre and 1 point on a share nine times in ten, but another choice of orbitals often changes a share by 10 to 60% of itself, and typically moves a centre by 0.1 eV, or by 0.3 for an early metal's d and 0.7 for a metal's p."}, "notes": ["Our DFT code projects the states on free atoms' orbitals, made orthogonal by Löwdin's method, and our own script averages over energy, so counts and shares are approximate.", "A shell's centre is the mean energy of the middle 80% of its filled states, over all its element's atoms, and its marks are the means around their 10% and 90% points. Its count includes its share of the bonds, so a formally empty shell has one too.", "Energies are from the valence-band top, and states are counted down to −12 eV, or −17 for La 5d, In 5s, In 5p and S 3p. A shell may have gaps between its marks, so its centre is a mean and needn't be a level. Weight in a distant band can pull a mark far out, and the centre too.", "The shares of the highest filled and the lowest empty state are means over any states that are degenerate with them. Those within 0.3 eV can differ, since a flatter band nearby can outweigh that state.", "The rest of the states lies in shells that aren't named, such as most elements' outer s, or in no orbital, as between the atoms. Most metals' empty p shells aren't projected on, so their neighbours' counts and shares take in part of that weight.", "The d shell of La is wide enough to take in part of the neighbours' states, so its weight in the filled states can be too high.", "The f shell of La is empty in the free atom, so its count is mixed in from other states, and its weight in the filled states depends much on the projection.", "r²SCAN puts the empty f levels of La too low, so their share of the lowest empty states can be too high.", "These states are calculated without spin–orbit coupling, which would split In 5p.", "The remaining notes are on the crystal's structure and ground state.", "r²SCAN can choose the wrong magnetic order, or give one to a crystal that really has none."], "caution": "The crystal's structure or ground state is in some doubt; see the notes after the results.", "values": {"filled_shells": {"La 5d": {"electrons_per_atom": 1.7, "centre_eV": null, "lower_mark_eV": null, "upper_mark_eV": -1.9}, "La 4f": {"electrons_per_atom": 0.2, "centre_eV": -2.26, "lower_mark_eV": -3.8, "upper_mark_eV": -1.1}, "Fe 3d": {"electrons_per_atom": 6.3, "centre_eV": -3.23, "lower_mark_eV": -4.9, "upper_mark_eV": -0.4}, "In 5s": {"electrons_per_atom": 0.9, "centre_eV": -7.18, "lower_mark_eV": -13.0, "upper_mark_eV": -4.4}, "In 5p": {"electrons_per_atom": 1.5, "centre_eV": null, "lower_mark_eV": null, "upper_mark_eV": -2.3}, "S 3p": {"electrons_per_atom": 4.7, "centre_eV": -2.92, "lower_mark_eV": -4.8, "upper_mark_eV": -1.5}}, "shares_within_0.3_eV_of_the_valence_band_top_percent": {"Fe 3d": 77, "S 3p": 15, "La 5d": 4, "La 4f": 2, "the rest": 2}, "shares_within_0.3_eV_of_the_conduction_band_bottom_percent": {"Fe 3d": 77, "S 3p": 8, "La 5d": 7, "La 4f": 3, "the rest": 4}, "shares_of_the_highest_filled_state_percent": {"Fe 3d": 73, "S 3p": 21, "La 5d": 3, "La 4f": 2, "the rest": 2}, "shares_of_the_lowest_empty_state_percent": {"Fe 3d": 72, "La 5d": 12, "S 3p": 7, "La 4f": 4, "the rest": 4}}, "structure": {"cell": {"a": 10.179, "c": 6.337}, "sites": [["La", "6c", 0.1497, 0.3737, 0], ["Fe", "2a", 0, 0, 0.3109], ["In", "2b", "1/3", "2/3", 0.4275], ["S", "2b", "1/3", "2/3", 0.8067], ["S", "6c", 0.0829, 0.5683, 0.2613], ["S", "6c", 0.0939, 0.2268, 0.5722]], "relaxed_in": "r²SCAN", "starting_structure": "a measured one from the Crystallography Open Database"}, "ground_state": {"method": "r²SCAN", "program": "our DFT code", "energy_above_hull_meV_per_atom": 13, "magnetic_order": "antiferromagnetic", "kind_of_order_is_decided_in_this_method": false}, "notes_on_the_results": {"notes": ["Part of La 5d lies far down, among the s bands, which pull its lower mark down to −12.5 eV, and can pull its centre too, which comes out at −4.28 eV, so neither is given as a value.", "Part of In 5p lies far down, among the s bands, which pull its lower mark down to −12.4 eV, and can pull its centre too, which comes out at −6.16 eV, so neither is given as a value.", "The remaining notes are on the crystal's structure and ground state.", "The magnetic order is undecided, since the states that were compared may fill their orbitals differently.", "A distortion to a lower symmetry strains the crystal by up to 0.6% and shifts atoms by up to 0.04 Å, which is averaged out in the structure that is given.", "Without a U, the gap in r²SCAN of a compound with moments on an open d shell can be several times too narrow."]}, "run_times": {"this_property": ["Our DFT code, r²SCAN single point with density of states (48 atoms, 45 k-points, 216-point k-mesh for the density of states, spin-polarised): 38 min on 16 vCPUs (AMD EPYC)."]}}